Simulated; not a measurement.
{"molecule": "W(vinyl)F5", "what": "How pentafluoro(vinyl)tungsten ionises, takes up an electron and breaks into ions, in the gas", "formula": "C2H3F5W", "ligands": {"vinyl": "vinyl"}, "about": "Each species is calculated as one molecule in vacuum, in its lowest form found. Molecules are chosen to fill series, and some have never been made.", "series": ["The ions of WF5X, in the gas", "Ions by the loss of X from WF5X, in the gas", "Ions by the loss of F from WF5X, in the gas"], "method": {"program": "PySCF 2.15.1, with density fitting. Our own code converges most of its orbitals, by direct minimisation, moves the atoms, and does some of its sums in a faster order.", "structures": "Relaxed in ωB97X-D3(BJ) and def2-TZVP (def2-SVP on C and H past 12 atoms), with core potentials beyond Kr, and with diffuse s and p functions for an anion. Differences of its forces gave the harmonic vibrations. Hirshfeld's charges and spins rest on spherical, spin-restricted Hartree–Fock atoms in their ground configurations, with fractional fillings.", "search": "A neutral's shapes, conformers and spins were searched with the learned potential OrbMol-v2, and then with DFT. Each ion was relaxed in its likely spins, first in def2-SVP, from the neutral's structure, from forms that the potential proposed and, with up to 8 atoms, from stretched and bent ones. It's the lowest form that any start reached, even if its bonds changed. Other isomers weren't searched for, and may lie lower.", "energies": "Differences of single points on those structures, with all electrons and scalar relativity (X2C), in x2c-TZVPPall with diffuse s, p and d functions (on H, x2c-TZVPall with a diffuse s). Each electronic state is the lowest found in ωB97X-D3(BJ), and the other methods start from it. Open shells are unrestricted, and so is a singlet where that was found to lower it. The main method is ωB97M-V, whose VV10 term is added after convergence, and B2GP-PLYP is a double hybrid. Each species has the spin that is lowest in ωB97M-V, unless all three other functionals put another lower. PBE0, and r²SCAN more so, tend to spread a hole or an extra electron too widely, which makes such ions too stable. An anion counts only if it holds its electron, in ωB97M-V and at its own structure, since the energy of one that doesn't depends on the basis.", "shared_terms": "Every method's value includes the same spin–orbit shift, from two-component X2C with Boettger's screening, in a split-valence basis, with 30% exact and 70% non-collinear Slater exchange, whose spin part is scaled where a transition metal's spin would otherwise change. In tests that scaling itself lowered a state by up to 0.14 eV (2% of an ionisation energy), and which states had it isn't recorded. The shift can also miss much of a degenerate level's lowering, which matters most in small radicals of heavy metals. Adiabatic values and thresholds are for 0 K, with the same unscaled zero-point energies. Vertical ones have none. An affinity is positive where the anion lies below the neutral.", "neutrals_whose_search_was_refined_in_PBE0-D3(BJ)_in_dft": ["W(vinyl)F5", "WF5", "C2H3"]}, "checks_against_measurements": ["On 24 measured vertical ionisation energies of transition metals' compounds (d⁰ and d¹⁰ halides and oxides, metallocenes and two carbonyls), ωB97M-V is off by a mean of 0.22 eV (2.3%), which passes the limit of 5% that was set beforehand, as do its trends. It had no case like this one, so this counts as unchecked.", "On 23 measured adiabatic ionisation energies of transition metals' compounds (small oxides, carbonyls, Cp compounds and three monofluorides), ωB97M-V is off by a mean of 0.22 eV (2.9%), which passes the limit of 5% that was set beforehand, as do its trends. It had no case like this one, so this counts as unchecked.", "On 36 measured adiabatic electron affinities of transition metals' compounds (mostly oxides and carbonyls, with only two halides), ωB97M-V is off by a mean of 0.20 eV (9.8%), which passes the limit of 12% that was set beforehand, as do its trends. It had no case like this one, so this counts as unchecked.", "On 14 measured vertical detachment energies (two thirds of them of metal halides' closed-shell anions), ωB97M-V is off by a mean of 0.13 eV (2.7%), but that is too few to judge. It gave no value for 1 more. Its mean signed error is -2.0%, and its largest is 0.22 eV. Its differences between related molecules are 17% off, and 5 of the 5 that are clearly not zero have the right sign. The other methods' mean errors are PBE0-D3(BJ) 11.1% on 14, r²SCAN-D4 15.0% on 14, B2GP-PLYP-D3(BJ) 5.4% on 14, CCSD(T) 1.2% on 14.", "On 16 measured thresholds of dissociative ionisation (of halomethanes, three hydrides and three carbonyls), ωB97M-V is off by a mean of 0.25 eV (2.1%), which passes the limit of 3% that was set beforehand, as do its trends. It had no case like this one, so this counts as unchecked.", "Vertical affinities and the other thresholds have no check of their own."], "check_of_the_search": "120 of these molecules, of up to 25 atoms, were drawn at random and calculated again from other starts, with twice the search. Of 63 main-group ones, 59 kept their ionisation energies and adiabatic affinity within 0.05 eV (about 0.5% of an ionisation energy), and in 1 a value changed by over 0.2 eV or only one search found the ion. Of 57 with a transition metal, 54 kept their ionisation energies and adiabatic affinity within 0.05 eV (about 0.5% of an ionisation energy), and in none a value changed by over 0.2 eV or only one search found the ion.", "check_in_a_second_code": "Psi4 1.11 repeated ωB97M-V's single points for 56 small molecules drawn at random, from its own first guess and with no search for the electronic state. Of 99 adiabatic ionisation energies and affinities, 88 agree within 0.02 eV (about 0.2% of an ionisation energy, or 1% of an affinity), and 9 differ by over 0.1 eV. In 8 of those Psi4's total energies are the higher, as they would be if it stopped in a higher state. The median difference is 0.3 meV. ", "doubts": ["Some of these results are doubtful; see the notes after them."], "ionisation": {"vertical_ionisation_energy": {"eV": {"ωB97M-V": 10.97, "PBE0-D3(BJ)": 10.95, "r²SCAN-D4": 10.82, "B2GP-PLYP-D3(BJ)": 11.03}, "agreement": "They agree on its sign, and span 0.21 eV (2% of ωB97M-V's).", "of_which_eV": {"spin–orbit": 0.01}}, "adiabatic_ionisation_energy": {"the_ion_is": "rearranged", "eV": {"ωB97M-V": 9.24, "PBE0-D3(BJ)": 9.26, "r²SCAN-D4": 9.54, "B2GP-PLYP-D3(BJ)": 9.5}, "agreement": "They agree on its sign, and span 0.30 eV (3% of ωB97M-V's).", "of_which_eV": {"zero-point": 0.05, "spin–orbit": -0.05}}, "the_ion's_relaxation_from_the_neutral's_structure_in_ωB97M-V_eV": -1.72, "the_orbital_that_is_emptied_in_ωB97M-V": {"percent_on": {"C 2p": 84, "F 2p": 7, "beyond the free atoms' filled and partly filled shells": 5}, "rms_radius_Å": 1.5, "without_that_electron_it_is_a": "doublet"}, "notes": ["W(vinyl)F5⁺ has 1 stretched or broken W–F bond (3.44 Å), 1 new W–C contact at a bonding distance (2.41 Å) and 1 new C–F contact at a bonding distance (1.30 Å).", "A spectrum is unlikely to show the adiabatic value, since that form is so unlike the neutral, and a barrier may lie between them.", "In the search's def2-SVP, the lowest form with the neutral's bonds is a doublet 0.9 eV higher, which may not be a minimum."]}, "attachment": {"vertical_electron_affinity": {"eV": {"ωB97M-V": 2.63, "PBE0-D3(BJ)": 2.46, "r²SCAN-D4": 2.18, "B2GP-PLYP-D3(BJ)": 2.41}, "agreement": "They agree on its sign, and span 0.45 eV (17% of ωB97M-V's).", "of_which_eV": {"spin–orbit": 0.07}}, "adiabatic_electron_affinity": {"eV": {"ωB97M-V": 3.11, "PBE0-D3(BJ)": 2.88, "r²SCAN-D4": 2.65, "B2GP-PLYP-D3(BJ)": 2.9}, "agreement": "They agree on its sign, and span 0.46 eV (15% of ωB97M-V's).", "of_which_eV": {"zero-point": 0.07, "spin–orbit": 0.06}}, "anion's_vertical_detachment_energy": {"eV": {"ωB97M-V": 3.56, "PBE0-D3(BJ)": 3.31, "r²SCAN-D4": 2.98, "B2GP-PLYP-D3(BJ)": 3.25}, "agreement": "They agree on its sign, and span 0.58 eV (16% of ωB97M-V's).", "of_which_eV": {"spin–orbit": 0.08}}, "the_ion's_relaxation_from_the_neutral's_structure_in_ωB97M-V_eV": -0.43, "the_extra_electron's_orbital_in_the_relaxed_anion_in_ωB97M-V": {"percent_on": {"W 5d": 64, "F 2p": 20, "C 2p": 11, "beyond the free atoms' filled and partly filled shells": 5}, "rms_radius_Å": 1.6, "without_that_electron_it_is_a": "singlet"}}, "breaking": {"a_threshold_is": "The least energy that an electron has to bring, for two parts at rest in their lowest forms. An ion can appear later than that, since no barrier or rate of breaking is calculated, and attachment happens only at the molecule's resonances, which aren't calculated either. A negative threshold means that the step gives out energy. To break a bond into neutrals or an ion pair, an electron usually has to excite the molecule first, which can take several eV more than the energy given. Only the breaks that are listed were calculated, and another, such as one within a ligand or the loss of H2 or HX, may need less.", "breaks": [{"parts": [{"species": "WF5", "name": "tungsten pentafluoride", "spins": {"WF5": "doublet", "WF5⁺": "singlet", "WF5⁻": "triplet"}, "in_ωB97M-V_eV": {"adiabatic ionisation energy": 9.18, "adiabatic electron affinity": 2.35}}, {"species": "C2H3", "name": "vinyl radical", "spins": {"C2H3": "doublet", "C2H3⁺": "singlet", "C2H3⁻": "singlet"}, "in_ωB97M-V_eV": {"adiabatic ionisation energy": 8.45, "adiabatic electron affinity": 0.7}}], "thresholds": [{"bond dissociation energy at 0 K": "W(vinyl)F5 → WF5 + C2H3", "eV": {"ωB97M-V": 2.29, "PBE0-D3(BJ)": 2.38, "r²SCAN-D4": 2.55, "B2GP-PLYP-D3(BJ)": 2.5}, "agreement": "They agree on its sign, and span 0.26 eV (11% of ωB97M-V's).", "of_which_eV": {"zero-point": -0.18, "spin–orbit": -0.09}}, {"dissociative ionisation": "e⁻ + W(vinyl)F5 → WF5⁺ + C2H3 + 2 e⁻", "eV": {"ωB97M-V": 11.47, "PBE0-D3(BJ)": 11.39, "r²SCAN-D4": 11.25, "B2GP-PLYP-D3(BJ)": 11.5}, "agreement": "They agree on its sign, and span 0.25 eV (2% of ωB97M-V's).", "of_which_eV": {"zero-point": -0.13, "spin–orbit": -0.02}, "dissociation_energy_of_W(vinyl)F5⁺_into_these_in_ωB97M-V_eV": 2.23}, {"dissociative ionisation": "e⁻ + W(vinyl)F5 → WF5 + C2H3⁺ + 2 e⁻", "eV": {"ωB97M-V": 10.74, "PBE0-D3(BJ)": 11.08, "r²SCAN-D4": 11.31, "B2GP-PLYP-D3(BJ)": 11.08}, "agreement": "They agree on its sign, and span 0.57 eV (5% of ωB97M-V's).", "of_which_eV": {"zero-point": -0.23, "spin–orbit": -0.09}, "dissociation_energy_of_W(vinyl)F5⁺_into_these_in_ωB97M-V_eV": 1.5}, {"dissociative attachment": "e⁻ + W(vinyl)F5 → WF5⁻ + C2H3", "eV": {"ωB97M-V": -0.06, "PBE0-D3(BJ)": 0.14, "r²SCAN-D4": 0.43, "B2GP-PLYP-D3(BJ)": 0.23}, "agreement": "They disagree on its sign, and span 0.49 eV (817% of ωB97M-V's).", "of_which_eV": {"zero-point": -0.21, "spin–orbit": -0.04}, "dissociation_energy_of_W(vinyl)F5⁻_into_these_in_ωB97M-V_eV": 3.06}, {"dissociative attachment": "e⁻ + W(vinyl)F5 → WF5 + C2H3⁻", "eV": {"ωB97M-V": 1.59, "PBE0-D3(BJ)": 1.86, "r²SCAN-D4": 2.09, "B2GP-PLYP-D3(BJ)": 1.9}, "agreement": "They agree on its sign, and span 0.50 eV (31% of ωB97M-V's).", "of_which_eV": {"zero-point": -0.2, "spin–orbit": -0.09}, "dissociation_energy_of_W(vinyl)F5⁻_into_these_in_ωB97M-V_eV": 4.7}, {"ion pair": "e⁻ + W(vinyl)F5 → WF5⁻ + C2H3⁺ + e⁻", "eV": {"ωB97M-V": 8.39, "PBE0-D3(BJ)": 8.84, "r²SCAN-D4": 9.18, "B2GP-PLYP-D3(BJ)": 8.8}, "agreement": "They agree on its sign, and span 0.79 eV (9% of ωB97M-V's).", "of_which_eV": {"zero-point": -0.26, "spin–orbit": -0.04}}]}, {"parts": [{"species": "W(vinyl)F4", "name": "tetrafluoro(vinyl)tungsten", "spins": {"W(vinyl)F4": "doublet", "W(vinyl)F4⁺": "singlet", "W(vinyl)F4⁻": "singlet"}, "in_ωB97M-V_eV": {"adiabatic ionisation energy": 8.39, "adiabatic electron affinity, to W(vinyl)F4⁻ (rearranged)": 2.17}, "notes": ["W(vinyl)F4⁻ has 1 new W–C contact at a bonding distance (2.12 Å)."]}, {"species": "F", "name": "fluorine atom", "spins": {"F": "doublet", "F⁺": "triplet", "F⁻": "singlet"}, "in_ωB97M-V_eV": {"adiabatic ionisation energy": 17.43, "adiabatic electron affinity": 3.34}}], "thresholds": [{"bond dissociation energy at 0 K": "W(vinyl)F5 → W(vinyl)F4 + F", "eV": {"ωB97M-V": 4.06, "PBE0-D3(BJ)": 4.09, "r²SCAN-D4": 4.52, "B2GP-PLYP-D3(BJ)": 4.17}, "agreement": "They agree on its sign, and span 0.46 eV (11% of ωB97M-V's).", "of_which_eV": {"zero-point": -0.08, "spin–orbit": -0.05}}, {"dissociative ionisation": "e⁻ + W(vinyl)F5 → W(vinyl)F4⁺ + F + 2 e⁻", "eV": {"ωB97M-V": 12.44, "PBE0-D3(BJ)": 12.3, "r²SCAN-D4": 12.49, "B2GP-PLYP-D3(BJ)": 12.38}, "agreement": "They agree on its sign, and span 0.19 eV (2% of ωB97M-V's).", "of_which_eV": {"zero-point": -0.05, "spin–orbit": -0.03}, "dissociation_energy_of_W(vinyl)F5⁺_into_these_in_ωB97M-V_eV": 3.2}, {"dissociative ionisation": "e⁻ + W(vinyl)F5 → W(vinyl)F4 + F⁺ + 2 e⁻", "eV": {"ωB97M-V": 21.49, "PBE0-D3(BJ)": 21.52, "r²SCAN-D4": 22.05, "B2GP-PLYP-D3(BJ)": 21.54}, "agreement": "They agree on its sign, and span 0.56 eV (3% of ωB97M-V's).", "of_which_eV": {"zero-point": -0.08, "spin–orbit": -0.04}, "dissociation_energy_of_W(vinyl)F5⁺_into_these_in_ωB97M-V_eV": 12.25}, {"dissociative attachment": "e⁻ + W(vinyl)F5 → W(vinyl)F4⁻ (rearranged) + F", "eV": {"ωB97M-V": 1.88, "PBE0-D3(BJ)": 1.81, "r²SCAN-D4": 2.22, "B2GP-PLYP-D3(BJ)": 1.71}, "agreement": "They agree on its sign, and span 0.51 eV (27% of ωB97M-V's).", "of_which_eV": {"zero-point": -0.14, "spin–orbit": 0.01}, "dissociation_energy_of_W(vinyl)F5⁻_into_these_in_ωB97M-V_eV": 5.0}, {"dissociative attachment": "e⁻ + W(vinyl)F5 → W(vinyl)F4 + F⁻", "eV": {"ωB97M-V": 0.72, "PBE0-D3(BJ)": 0.87, "r²SCAN-D4": 1.24, "B2GP-PLYP-D3(BJ)": 0.82}, "agreement": "They agree on its sign, and span 0.52 eV (72% of ωB97M-V's).", "of_which_eV": {"zero-point": -0.08, "spin–orbit": -0.04}, "dissociation_energy_of_W(vinyl)F5⁻_into_these_in_ωB97M-V_eV": 3.84}, {"ion pair": "e⁻ + W(vinyl)F5 → W(vinyl)F4⁺ + F⁻ + e⁻", "eV": {"ωB97M-V": 9.11, "PBE0-D3(BJ)": 9.08, "r²SCAN-D4": 9.2, "B2GP-PLYP-D3(BJ)": 9.02}, "agreement": "They agree on its sign, and span 0.18 eV (2% of ωB97M-V's).", "of_which_eV": {"zero-point": -0.05, "spin–orbit": -0.03}}]}], "notes": ["In ωB97M-V the lowest dissociative ionisation here is e⁻ + W(vinyl)F5 → WF5 + C2H3⁺ + 2 e⁻, at 10.74 eV. Another is lower in r²SCAN-D4.", "In ωB97M-V the lowest dissociative attachment here is e⁻ + W(vinyl)F5 → WF5⁻ + C2H3, at -0.06 eV. It's the lowest in the other methods too."]}, "structures": [{"species": "W(vinyl)F5", "spin": "singlet", "in_ωB97X-D3(BJ)": {"parts": [{"part": "W", "count": 1, "Hirshfeld_charge_e": 0.93}, {"part": "vinyl", "count": 1, "distances_Å": {"W–C": 2.094}, "Hirshfeld_charge_e": -0.07}, {"part": "F", "count": 4, "distances_Å": {"W–F": 1.847}, "Hirshfeld_charge_e": -0.17}, {"part": "F", "count": 1, "distances_Å": {"W–F": 1.871}, "Hirshfeld_charge_e": -0.2}], "angles_degrees": {"C–W–F": [82, 85, 91, 99, 159], "F–W–F": [83, 84, 86, 88, 95, 102, 107, 168, 169]}, "zero_point_energy_eV": 1.477, "atoms_Å": "W 0.000 0.000 0.000; C 0.490 1.742 2.499; C -0.353 1.377 1.538; H 1.514 1.387 2.523; H 0.182 2.409 3.301; H -1.366 1.782 1.534; F -0.163 1.456 -1.124; F -1.811 -0.231 -0.235; F 1.740 0.179 0.608; F 0.835 -0.785 -1.479; F -0.125 -1.560 0.964"}}, {"species": "W(vinyl)F5⁺", "spin": "doublet", "⟨S²⟩_in_ωB97M-V": 0.75, "starts_relaxed": {"by the learned potential": 25, "by DFT": 3}, "in_ωB97X-D3(BJ)": {"parts": [{"part": "W", "count": 1, "Hirshfeld_charge_e": 1.04, "Hirshfeld_spin": 0.75}, {"part": "vinyl", "count": 1, "distances_Å": {"W–C": 2.795}, "Hirshfeld_charge_e": 0.36, "Hirshfeld_spin": 0.05}, {"part": "F", "count": 1, "distances_Å": {"W–F": 1.818}, "Hirshfeld_charge_e": -0.11, "Hirshfeld_spin": 0.07}, {"part": "F", "count": 1, "distances_Å": {"W–F": 1.809}, "Hirshfeld_charge_e": -0.1, "Hirshfeld_spin": 0.04}, {"part": "F", "count": 1, "distances_Å": {"W–F": 1.8}, "Hirshfeld_charge_e": -0.09, "Hirshfeld_spin": 0.01}, {"part": "F", "count": 1, "distances_Å": {"W–F": 1.832}, "Hirshfeld_charge_e": -0.13, "Hirshfeld_spin": 0.08}, {"part": "F", "count": 1, "distances_Å": {"W–F": 3.441}, "Hirshfeld_charge_e": 0.02, "Hirshfeld_spin": 0.01}], "angles_degrees": {"C–W–F": [21, 75, 78, 109, 157], "F–W–F": [54, 91, 92, 94, 98, 106, 121, 131, 139]}, "zero_point_energy_eV": 1.526, "atoms_Å": "W 0.000 0.000 0.000; C 0.220 0.081 2.397; C 0.109 -1.268 2.489; H 1.188 0.557 2.544; H -0.676 0.668 2.588; H -0.834 -1.814 2.532; F -0.155 1.793 0.259; F -1.672 -0.671 0.157; F 1.603 -0.818 0.039; F 0.061 0.128 -1.826; F 1.155 -2.038 2.520"}}, {"species": "W(vinyl)F5⁻", "spin": "doublet", "⟨S²⟩_in_ωB97M-V": 0.76, "starts_relaxed": {"by the learned potential": 25, "by DFT": 2}, "in_ωB97X-D3(BJ)": {"parts": [{"part": "W", "count": 1, "Hirshfeld_charge_e": 0.67, "Hirshfeld_spin": 0.75}, {"part": "vinyl", "count": 1, "distances_Å": {"W–C": 2.137}, "Hirshfeld_charge_e": -0.35, "Hirshfeld_spin": 0.08}, {"part": "F", "count": 2, "distances_Å": {"W–F": 1.922}, "Hirshfeld_charge_e": -0.29, "Hirshfeld_spin": 0.06}, {"part": "F", "count": 2, "distances_Å": {"W–F": 1.865}, "Hirshfeld_charge_e": -0.22, "Hirshfeld_spin": 0.0}, {"part": "F", "count": 1, "distances_Å": {"W–F": 1.961}, "Hirshfeld_charge_e": -0.33, "Hirshfeld_spin": 0.04}], "angles_degrees": {"C–W–F": [85, 89, 92, 173], "F–W–F": [88, 92, 97, 174, 175]}, "zero_point_energy_eV": 1.41, "atoms_Å": "W 0.000 0.000 0.000; C 0.426 1.775 2.569; C -0.423 1.226 1.698; H 1.500 1.629 2.477; H 0.093 2.391 3.406; H -1.484 1.433 1.875; F 0.136 1.526 -1.160; F -1.823 -0.064 -0.386; F 1.783 0.163 0.522; F 0.612 -1.104 -1.501; F -0.229 -1.614 1.018"}}], "notes_on_the_results": {"doubts": ["ωB97M-V lies 0.41 eV outside the other functionals' range for e⁻ + W(vinyl)F5 → WF5⁻ + C2H3⁺ + e⁻ (and over 0.3 eV for 1 more threshold), so the main value is unsure. In smaller compounds of transition metals where it did so, CCSD(T) usually lay towards the others.", "The triplet of W(vinyl)F4⁻ lies too close to its singlet to be sure of its spin."]}, "run_times": ["ωB97X-D3(BJ) relaxations of a neutral species, with its vibrations, and its single points in four functionals and with spin–orbit coupling, and its ions at that structure, its Hartree–Fock orbitals and its dipole in small fields, in PySCF, 3 runs (6 to 11 atoms): 899 to 1,625 s each on 8 vCPUs (AMD EPYC, Intel Xeon).", "search over the ions' shapes, conformers and spins, with the learned potential OrbMol-v2, 4 runs (5 to 11 atoms): 31 to 63 s each on 4 vCPUs (AMD EPYC).", "ωB97X-D3(BJ) relaxations of a cation, with its vibrations, and its single points in four functionals and with spin–orbit coupling, in PySCF, 3 runs (6 to 11 atoms): 441 to 1,285 s each on 8 vCPUs (AMD EPYC).", "ωB97X-D3(BJ) relaxations of an anion, with its vibrations, and its single points in four functionals and with spin–orbit coupling, in PySCF, 3 runs (6 to 11 atoms): 1,482 to 1,897 s each on 8 vCPUs (AMD EPYC).", "ωB97X-D3(BJ) relaxations of a neutral species, with its vibrations, and its single points in four functionals and with spin–orbit coupling, and its ions at that structure, its Hartree–Fock orbitals and its dipole in small fields, in PySCF, 2 runs (1 to 5 atoms): 14 to 86 s each on 4 vCPUs (AMD EPYC).", "ωB97X-D3(BJ) relaxations of a cation, with its vibrations, and its single points in four functionals and with spin–orbit coupling, in PySCF, 2 runs (1 to 5 atoms): 10 to 48 s each on 4 vCPUs (AMD EPYC).", "ωB97X-D3(BJ) relaxations of an anion, with its vibrations, and its single points in four functionals and with spin–orbit coupling, in PySCF, 2 runs (1 to 5 atoms): 13 to 56 s each on 4 vCPUs (AMD EPYC).", "search over shapes, conformers and spins, with the learned potential OrbMol-v2 (10 atoms): 28 s on 4 vCPUs (AMD EPYC)."]}